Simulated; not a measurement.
{"formula": "La3In4Ge", "space_group": "I4/mcm", "property": "Bader charges", "method": {"name": "r²SCAN, with Bader's analysis of the density", "program": "our DFT code", "known_error": "In our tests on over 100 crystals, our DFT code's and VASP's mean charges of an element differed by 0.01 e in the median, and by about 0.3 e at most, in perchlorates, where our DFT code's match a calculation with all the electrons."}, "notes": ["A Bader charge is not an oxidation state: in a salt it's usually smaller, and in an alloy it also counts how the atoms share the space.", "Our own script averages the atoms' charges, and gives any maximum of the density on a bond between two like atoms of a non-metal or metalloid to those atoms.", "Electrons between the atoms, as in an electride, count as an atom's unless the density has a maximum there."], "values": {"mean_charges_e": {"La": 1.39, "In": -0.7, "Ge": -1.37}, "mean_basin_volumes_Å3": {"La": 24.9, "In": 30.5, "Ge": 32.8}}, "structure": {"cell": {"a": 8.683, "c": 12.168}, "sites": [["La", "4a", 0, 0, 0.25], ["La", "8h", 0.166, 0.666, 0], ["In", "16l", 0.1423, 0.6423, 0.3149], ["Ge", "4c", 0, 0, 0]], "relaxed_in": "r²SCAN", "starting_structure": "a calculated one from the Materials Project"}, "ground_state": {"method": "r²SCAN", "program": "our DFT code", "energy_above_hull_meV_per_atom": 10, "magnetic_order": "none"}, "run_times": {"this_property": ["Our DFT code, r²SCAN single point with Bader charges (16 atoms, 192 k-points): 47 s on 4 vCPUs (AMD EPYC)."]}}